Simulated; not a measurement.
{"formula": "Hf2BiAs", "space_group": "P6_3/mmc", "property": "relaxed structure and formation energy", "method": {"name": "r²SCAN", "program": "dft", "known_error": "On compounds other than oxides and halides in our tests, it missed measured formation enthalpies by 0.06 eV per atom and volumes by 1.6% on average. Its competing phases and elements may have used any of our builds. Put on one zero, their energies agreed within 0.13 meV per atom in nine of ten, but about one magnetic run in fifty ended in another state."}, "notes": ["A learned potential took the relaxation's first steps, and DFT finished it. No distortion of lower symmetry was looked for, except any that an order of spins or orbitals brings, so the crystal may be unstable against one.", "The hull is built from a list of measured and predicted phases of these elements, in the same method. Most of those were relaxed by a learned potential and then loosely by DFT, which in a few left the potential's cell as it was.", "In our tests the cohesive energies of 22 transition metals missed by 0.4 eV per atom on average, and a compound carries its elements' errors in proportion.", "Without spin–orbit coupling, which lowers free atoms of Tl, Pb, Bi and Po, the cohesive energy is too high.", "The states at the Fermi level are averaged over about 0.1 eV.", "Our list of phases has no other structure of this formula, so none was compared."], "values": {"formation_energy_eV_per_atom": -0.728, "energy_above_hull_meV_per_atom": 0, "cohesive_energy_eV_per_atom": 5.2, "band_gap_eV": 0.0, "states_at_fermi_level_per_eV_per_atom": 0.24, "unenhanced_sommerfeld_coefficient_mJ_per_K2_per_mol_of_atoms": 0.57, "density_g_per_cm3": 11.88, "volume_Å3_per_atom": 22.4, "magnetic_order": "none", "formation_energy_with_spin_orbit_eV_per_atom": -0.719, "band_gap_with_spin_orbit_eV": 0.0, "states_at_fermi_level_with_spin_orbit_per_eV_per_atom": 0.21, "dimensions_of_bonding": 3, "is_polar": false, "nearest_neighbours_Å": {"Hf–As": 2.66, "Hf–Bi": 3.0}, "neighbours": {"Hf": "3 As at 2.66 Å, 3 Bi at 3.00 Å and 3 Hf at 3.57 Å", "Bi": "6 Hf at 3.00 Å [trigonal prism]", "As": "6 Hf at 2.66 Å [AsHf₆ octahedron, angles 84 to 96°]"}, "shortest_distances_of_other_pairs_Å": {"Bi–Bi": 3.94}, "lowest_mixture_of_other_formulas": [{"formula": "Hf8Bi9", "space_group": "P4/nmm", "share_of_atoms": 0.472, "formation_energy_eV_per_atom": -0.245, "structure_is_by_analogy": true}, {"formula": "HfAs", "space_group": "P6_3/mmc", "share_of_atoms": 0.389, "formation_energy_eV_per_atom": -1.151, "structure_is_from": "the Materials Project"}, {"formula": "Hf3As2", "space_group": "Pnma", "share_of_atoms": 0.139, "formation_energy_eV_per_atom": -1.02, "structure_is_from": "the Materials Project"}], "energy_above_that_mixture_meV_per_atom": -23}, "structure": {"cell": {"a": 3.939, "c": 13.335}, "sites": [["Hf", "4f", "1/3", "2/3", 0.603], ["Bi", "2c", "1/3", "2/3", 0.25], ["As", "2a", 0, 0, 0]], "relaxed_in": "r²SCAN", "before_relaxation": {"source": "a calculated one, made by putting other elements into a structure from the Materials Project or the Crystallography Open Database and relaxing it with the learned potential PET-OMat", "space_group": "P6_3/mmc", "cell": {"a": 3.965, "c": 13.41}, "sites": [["Hf", "4f", "1/3", "2/3", 0.6013], ["Bi", "2c", "1/3", "2/3", 0.25], ["As", "2a", 0, 0, 0]]}}, "notes_on_the_results": {"notes": ["The values with spin–orbit coupling rest on a further run, with no atom moved. All the others leave it out. The coupling's change in the states at the Fermi level is only rough, above all near a band's edge, since its tetrahedra aren't corrected for the bands' curvature.", "Through its 3 As, Hf shares edges with 3 Hf, and corners with 9 Hf (Hf–As–Hf 96 to 180°). That count leaves out Bi.", "The formation energy is relative to hcp Hf, rhombohedral Bi and black As (not its usual form).", "The relaxed crystal is itself among the listed phases, one from OQMD.", "No lower state came from starting with parallel spins.", "Its electrons could fill whole bands, but these overlap the next by at least 0.71 eV."]}, "run_times": {"relaxation_and_ground_state": ["The learned potential PET-MAD, first guess at the structure, which DFT may not use (8 atoms): 20 s on 4 vCPUs (AMD EPYC).", "r²SCAN single point, 5 runs (8 atoms): from 9 s (243 k-points, light settings) to 20 s (676 k-points) on 4 vCPUs (AMD EPYC), summing to 71 s.", "r²SCAN relaxation (8 atoms, 300 k-points, 4 steps): 17 s on 4 vCPUs (AMD EPYC).", "r²SCAN single point with band energies, 3 runs (8 atoms, 300 k-points): from 13 s (bands at 16 k-points) to 24 s (bands at 123 k-points) on 4 vCPUs (AMD EPYC), summing to 50 s.", "r²SCAN single point with band energies (8 atoms, 300 k-points, bands at 359 k-points): 12 s on 16 vCPUs (AMD EPYC).", "r²SCAN single point with density of states (8 atoms, 192 k-points, 1,536-point k-mesh for the density of states): 26 s on 4 vCPUs (AMD EPYC).", "r²SCAN+SOC single point with density of states (8 atoms, 192 k-points, 1,536-point k-mesh for the density of states): 1.8 min on 16 vCPUs (AMD EPYC).", "Together these used 43 vCPU-minutes."]}}